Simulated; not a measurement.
{"formula": "Li2MnH5", "space_group": "Pmn2_1", "property": "relaxed structure and formation energy", "method": {"name": "r²SCAN", "program": "dft", "known_error": "On compounds other than oxides and halides in our tests, it missed measured formation enthalpies by 0.06 eV per atom and volumes by 1.6% on average. Its competing phases and elements may have used any of our builds. Put on one zero, their energies agreed within 0.13 meV per atom in nine of ten, but about one magnetic run in fifty ended in another state."}, "notes": ["A learned potential took the relaxation's first steps, and DFT finished it. No distortion of lower symmetry was looked for, except any that an order of spins or orbitals brings, so the crystal may be unstable against one.", "The hull is built from a list of measured and predicted phases of these elements, in the same method. Most of those were relaxed by a learned potential and then loosely by DFT, which in a few left the potential's cell as it was.", "In our tests the cohesive energies of 22 transition metals missed by 0.4 eV per atom on average, and a compound carries its elements' errors in proportion.", "The formation energy leaves out zero-point energy, which matters with so much hydrogen.", "A label such as Li1 counts that element's sites, in the structure's order.", "The formation energy is relative to bcc Li, antiferromagnetic δ-Mn (lower in r²SCAN than its usual form) and H₂ molecules.", "Our list of phases has no other structure of this formula, so none was compared.", "Its gap is called direct or indirect in the zone of the magnetic cell, which is twice as large as the crystal's primitive cell and folds its bands.", "r²SCAN can choose the wrong magnetic order, or give one to a crystal that really has none."], "caution": "Some of these results are doubtful; see the notes after them.", "values": {"formation_energy_eV_per_atom": -0.214, "energy_above_hull_meV_per_atom": 43, "cohesive_energy_eV_per_atom": 2.47, "band_gap_eV": 0.35, "gap_is_direct": false, "least_direct_gap_eV": 0.58, "density_g_per_cm3": 2.25, "volume_Å3_per_atom": 6.8, "magnetic_order": "antiferromagnetic", "kind_of_order_is_decided_in_this_method": false, "net_moment_μB_per_formula_unit": 0.0, "dimensions_of_bonding": 3, "is_polar": true, "nearest_neighbours_Å": {"Mn–H": 1.58, "Li–H": 1.96}, "neighbours": {"Li1 and Li2": "9 H at 1.96 to 2.35 Å", "Mn1": "7 H at 1.66 to 1.84 Å", "Mn2": "7 H at 1.58 to 1.66 Å", "H1, H2, H3, H4 and H6": "1 Mn at 1.62 to 1.78 Å and 4 Li at 1.96 to 2.12 Å", "H5": "1 Mn at 1.58 Å and 4 Li (2 at 2.02 and 2 at 2.12 Å)", "H7": "2 Mn at 1.63 and 1.84 Å (106° apart) and 3 Li (1 at 2.22, 1 at 2.23 and 1 at 2.35 Å)", "H8": "2 Mn at 1.64 and 1.81 Å (107° apart) and 3 Li (1 at 2.12, 1 at 2.13 and 1 at 2.33 Å)"}, "shortest_distances_of_other_pairs_Å": {"Li–Li": 2.62, "Li–Mn": 2.72, "Mn–Mn": 2.77}, "lowest_mixture_of_other_formulas": [{"formula": "LiMnH3", "space_group": "Pmmn", "share_of_atoms": 0.625, "formation_energy_eV_per_atom": -0.224, "structure_is_from": "Alexandria"}, {"formula": "LiH", "space_group": "Fm-3m", "share_of_atoms": 0.25, "formation_energy_eV_per_atom": -0.468, "structure_is_from": "the Materials Project"}, {"formula": "H2", "share_of_atoms": 0.125}], "energy_above_that_mixture_meV_per_atom": 43}, "structure": {"cell": {"a": 5.415, "b": 8.048, "c": 4.994}, "sites": [["Li", "4b", 0.242, 0.0787, 0], ["Li", "4b", 0.2489, 0.5751, 0.3648], ["Mn", "2a", 0, 0.2394, 0.4831], ["Mn", "2a", 0, 0.7414, 0.8673], ["H", "2a", 0, 0.0578, 0.3167], ["H", "2a", 0, 0.2315, 0.8401], ["H", "2a", 0, 0.4385, 0.5669], ["H", "2a", 0, 0.5643, 0.0385], ["H", "2a", 0, 0.7422, 0.5507], ["H", "2a", 0, 0.9365, 0.7881], ["H", "4b", 0.1861, 0.8116, 0.0973], ["H", "4b", 0.2299, 0.321, 0.2565]], "relaxed_in": "r²SCAN", "before_relaxation": {"source": "a calculated one from the Alexandria database", "space_group": "Pnma", "cell": {"a": 7.984, "b": 5.361, "c": 4.847}, "sites": [["Li", "8d", 0.1749, 0.0051, 0.0644], ["Mn", "4c", 0.0095, 0.25, 0.5546], ["H", "4c", 0.0124, 0.25, 0.8913], ["H", "4c", 0.1872, 0.25, 0.3763], ["H", "4c", 0.3111, 0.25, 0.8571], ["H", "8d", 0.0676, 0.5389, 0.6742]]}}, "notes_on_the_results": {"notes": ["The crystal's relaxation began in space group Pnma with 32 atoms in the primitive cell, and didn't keep that symmetry.", "Through its 9 H, each Li shares faces with 5 Li and 1 Mn, edges with 4 Mn, and corners with 8 Li and 1 Mn. Through its 7 H, each Mn shares faces with 2 Li, edges with 8 Li and 2 Mn, and corners with 2 Li.", "The magnetic order is undecided, since a last start reached a state below the one that is given, and no other orders were tried there.", "Against the structure on which the magnetic orders were first compared, the lowest one's relaxation shifts atoms by up to 0.13 Å.", "Relaxed from the opposed order's symmetrised structure and larger moments, the crystal reaches a state with parallel spins that lies 0.2 meV per Mn below the state that is given, with a gap of about 0.6 eV. So it would distort, and the values are the undistorted crystal's.", "Without a U, the gap in r²SCAN of a compound with moments on an open d shell can be several times too narrow."]}, "run_times": {"relaxation_and_ground_state": ["The learned potential PET-OMat, first guess at the structure, which DFT may not use (32 atoms): 9 s on 4 vCPUs (Intel Xeon).", "r²SCAN single point, 2 runs (32 atoms, spin-polarised): 16 s (48 k-points) and 61 s (54 k-points) on 4 vCPUs (Intel Xeon).", "r²SCAN single point, 47 runs: from 6 s (32 atoms, 150 k-points, light settings) to 47 s (64 atoms, 96 k-points, spin-polarised, light settings) on 16 vCPUs, summing to 18 min.", "r²SCAN relaxation, 13 runs (spin-polarised): from 22 s (32 atoms, 180 k-points, 6 steps) to 4.3 min (64 atoms, 50 k-points, 19 steps) on 16 vCPUs (Intel Xeon), summing to 19 min.", "r²SCAN single point with band energies, 3 runs (64 atoms, 100 k-points, spin-polarised): from 47 s (bands at 25 k-points) to 97 s (bands at 91 k-points) on 16 vCPUs (Intel Xeon), summing to 3.3 min.", "Together these used 11 vCPU-hours."]}}